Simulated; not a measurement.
{"formula": "LiTaSe2", "space_group": "P6_3/mmc", "property": "band gap", "method": {"name": "HSE06, without phonons or spin–orbit coupling, but for the values that name the coupling", "program": "dft", "known_error": "In our tests on 150 semiconductors to which it gave 1 to 4 eV, HSE06 missed the measured gap by 0.3 eV on average, and was up to about 1 eV too narrow in ionic ones."}, "notes": ["HSE06's band edges were sought on its k-mesh, at points where the ground state's bands lie at or near their edges, and where its own levels pointed to a narrower gap. So a place that symmetry doesn't fix is usually taken from those bands, and is only rough.", "The change that spin–orbit coupling makes to the gap is from HSE06 made self-consistent with it.", "Coordinates of k are in the reciprocal axes of the conventional cell."], "structure": {"cell": {"a": 3.5, "c": 13.586}, "sites": [["Li", "2a", 0, 0, 0], ["Ta", "2b", 0, 0, 0.25], ["Se", "4f", "1/3", "2/3", 0.1279]], "relaxed_in": "r²SCAN", "starting_structure": "a calculated one from the Open Quantum Materials Database"}, "values": {"band_gap_eV": 1.03, "gap_type": "indirect", "valence_top_at": "Γ", "conduction_bottom_at": "near k = (0.18, 0.18, 0)", "least_direct_gap_eV": 1.81, "least_direct_gap_at": "H", "band_gap_with_spin_orbit_eV": 0.99, "least_direct_gap_with_spin_orbit_eV": 1.56}, "ground_state": {"method": "r²SCAN", "program": "dft", "energy_above_hull_meV_per_atom": 0, "band_gap_eV": 0.8, "band_gap_with_spin_orbit_eV": 0.76, "magnetic_order": "none"}, "run_times": {"this_property": ["HSE06 single point with band energies, 2 runs (8 atoms): 7 s (50 k-points, bands at 2 k-points) and 21 s (128 k-points, bands at 3 k-points) on 16 vCPUs (AMD EPYC).", "HSE06 single point (8 atoms, 128 k-points): 15 s on 16 vCPUs (AMD EPYC).", "HSE06+SOC single point with band energies (8 atoms, 50 k-points, bands at 2 k-points): 77 s on 16 vCPUs (Intel Xeon).", "Together these used 32 vCPU-minutes."]}}